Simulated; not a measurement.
{"property": "how strain changes a hop's barrier", "host": "θ-Al2O3", "formula": "Al2O3", "defect": "an interstitial C", "symbol": "C_i", "method": "Plane-wave PAW DFT, in a supercell of 190 sites with one k-point away from Γ, Gaussian smearing of 0.01 eV and no symmetry, at 0 K and without vibrations, dispersion or spin–orbit coupling. The starts are the lowest form and the highest saddle of the lowest path for long-range travel that a search with elastic bands had found in r²SCAN, without strain and with an older build. r²SCAN relaxed the atoms to 0.005 eV/Å without strain, and to 0.01 at each strain of the series. The saddle, to twice those forces, came from a minimum-mode search that tested its curvature and order once but not its ends, and was mostly followed by relaxations across that mode and our own Newton steps along it. HSE06 and PBEsol each moved the atoms again, without strain. Each method has its own lattice and elastic constants, and its cutoff's middle is 570 eV in r²SCAN, 510 eV in HSE06 and 510 eV in PBEsol. Each relaxed cell was searched for lower electronic states. A strained one starts from the unstrained structure and magnetic order, so another form may come lower under strain. Dipoles come from the stress less the perfect supercell's, averaged over the defect's own symmetry. Charged formation energies have Kumagai and Oba's correction, with r²SCAN's static permittivity and its slope in the strain. Their dipoles take the band edge's own slope, in place of the program's estimated offset. A barrier is a plain difference of energies.", "known_error": "This kind missed its check against measurements. The main methods missed five measured migration volumes, all small, by 93% of their mean size on average. Only one was in a host with a gap, germanium, where r²SCAN has the right sign but over twice the size. No saddle's anisotropy was checked. A migration volume can depend on the supercell's size, mostly in oxides and Ge. In r²SCAN a larger supercell changed 13 of 77 migration volumes by over 10% and 0.5 Å³, with a median of 19% among those. Ten of them were among the 32 in oxides, and two among the five in Ge.", "definitions": "Strain and stress are positive in tension. The conventional cell's a lies along x and its b in the plane of x and y, and tensors are listed as xx, yy, zz, yz, xz and xy. The elastic dipole is minus the formation energy's slope in the strain, with the atoms' chemical potentials fixed. The relaxation volume is that energy's slope in the pressure, where 1 Å³ is 6.24 meV/GPa. It's the crystal's change of volume at a fixed number of sites. An atom's listed neighbours are only its nearest, and may leave out bonds that are over about a tenth longer. A charged defect's values depend on where its electrons go, and have the Fermi level tied to the valence band's top unless they name the conduction band. Where a strain splits either edge, dipoles and slopes take its mean. The barrier is the saddle's energy over the lowest form's, which needn't lie beside it, and leaves out the defect's formation. The migration dipole is the saddle's less the mean over the lowest form's orientations, and a positive migration volume means that pressure raises the barrier. Under biaxial strain the crystal is a film on the named plane with a free face, and under uniaxial stress a bar along the named direction with free sides, both by linear elasticity.", "notes": ["This charge needn't be the stable one at a given Fermi level.", "Without strain, one such path runs only along one line, or any equivalent one, and the search found none as low that spreads further.", "At a biaxial strain of +1% in r²SCAN, the lowest form may have changed its form, as an atom moved 0.34 Å.", "At a biaxial strain of +2% in r²SCAN, the lowest form may have changed its form, as an atom moved 0.37 Å."], "host_crystal": {"space_group": "C2/m", "a_b_c_Å": {"r²SCAN": [11.809, 2.91, 5.621], "HSE06": [11.802, 2.908, 5.615], "PBEsol": [11.814, 2.919, 5.635]}, "β_in_r²SCAN_degrees": 104.1, "volume_per_atom_Å3": {"r²SCAN": 9.37, "HSE06": 9.35, "PBEsol": 9.42}, "bulk_modulus_GPa": {"r²SCAN": 203, "HSE06": 203, "PBEsol": 190}, "elastic_constants_in_r²SCAN_GPa": {"C11": 298, "C12": 123, "C13": 147, "C15": -30, "C22": 428, "C23": 71, "C25": 16, "C33": 444, "C35": 17, "C44": 83, "C46": 23, "C55": 113, "C66": 133}, "band_gap_eV": {"r²SCAN": 5.57, "HSE06": 6.6, "PBEsol": 4.55}, "gap_under_pressure_meV_per_GPa": {"r²SCAN": 44.9, "HSE06": 45.4, "PBEsol": 44.9}}, "lowest_form": {"charge": -2, "net_spin_μB": 0, "structure_in_r²SCAN": {"point_group_within_0.1_Å": "m", "in_words": "One C has 1 O at 1.46 Å and 3 Al at 1.87 to 1.95 Å, and lies 0.16 Å from a site of O, which in the perfect crystal has 3 neighbours at a mean 1.83 Å. One O lies between the sites, with 1 C at 1.46 Å and 2 Al at 1.78 Å.", "nearest_atoms_Å": ["O -0.73 0.00 -0.04", "C 0.73 0.00 0.04", "Al -1.81 1.35 -0.46", "Al -1.81 -1.35 -0.46", "Al 1.32 0.00 1.81", "Al 1.21 1.48 -1.13", "Al 1.20 -1.48 -1.13"]}, "Bader_charges_and_volumes_in_r²SCAN": "C -1.68 e and 14.6 Å³; O -1.48 e and 9.5 Å³; the perfect host's Al +2.59 e and 3.3 Å³; the perfect host's O -1.73 e and 13.4 Å³", "elastic_dipole_eV": {"r²SCAN": [16.5, 17.6, 25.0, 0.0, -4.6, 0.0], "HSE06": [16.0, 17.3, 24.8, 0.0, -4.9, 0.0], "PBEsol": [16.4, 16.7, 22.6, 0.0, -4.0, 0.0]}, "relaxation_volume_Å3": {"r²SCAN": 14.9, "HSE06": 14.6, "PBEsol": 15.0}, "relaxation_volume_with_the_Fermi_level_at_the_conduction_band_Å3": {"r²SCAN": 0.5, "HSE06": 0.1, "PBEsol": 0.6}}, "saddle": {"charge": -2, "net_spin_μB": 0, "structure_in_r²SCAN": {"point_group_within_0.1_Å": "-1", "in_words": "One C lies between the sites, with 2 Al at 1.93 Å, 2 O at 1.97 Å and 2 Al at 2.28 Å. The host's other largest moves are O by 0.46 Å and O by 0.46 Å.", "nearest_atoms_Å": ["C 0.00 0.00 0.00", "Al 1.45 -0.67 1.09", "Al -1.45 0.67 -1.09", "O 1.62 -0.86 -0.73", "O -1.62 0.86 0.73", "Al -1.42 -0.76 1.62", "Al 1.42 0.76 -1.62"]}, "Bader_charges_and_volumes_in_r²SCAN": "C -1.78 e and 14.5 Å³", "elastic_dipole_eV": {"r²SCAN": [5.9, 16.8, 24.8, -2.9, -9.2, -1.0], "HSE06": [5.5, 15.8, 24.9, -3.0, -9.6, -1.0], "PBEsol": [6.0, 14.9, 22.8, -3.3, -8.6, -1.2]}, "relaxation_volume_Å3": {"r²SCAN": 11.0, "HSE06": 10.6, "PBEsol": 10.4}, "relaxation_volume_with_the_Fermi_level_at_the_conduction_band_Å3": {"r²SCAN": -3.4, "HSE06": -4.0, "PBEsol": -4.0}}, "hop": {"largest_moves_between_its_ends": "C by (-0.2, 1.4, 0.5) Å", "barrier_eV": {"r²SCAN": 1.32, "HSE06": 1.47, "PBEsol": 1.29}, "migration_dipole_eV": {"r²SCAN": [-10.5, -0.8, -0.2, -2.9, -4.5, -1.0], "HSE06": [-10.5, -1.4, 0.1, -3.0, -4.7, -1.0], "PBEsol": [-10.4, -1.8, 0.3, -3.3, -4.5, -1.2]}, "migration_volume_Å3": {"r²SCAN": -3.9, "HSE06": -4.0, "PBEsol": -4.6}, "slopes_of_the_barrier": {"meV_per_%_of_biaxial_strain": {"(0 0 1)": {"r²SCAN": 121, "HSE06": 129, "PBEsol": 135}}, "meV_per_%_of_strain_under_uniaxial_stress": {"[1 0 0]": {"r²SCAN": 119, "HSE06": 118, "PBEsol": 118}}}, "classical_rates_with_an_assumed_prefactor_of_1e13_per_s": {"at_400_°C": {"log10_of_hops_per_s": {"r²SCAN": 3.1, "HSE06": 2.0, "PBEsol": 3.3}, "factor_at_1_GPa_of_pressure": {"r²SCAN": 1.5, "HSE06": 1.5, "PBEsol": 1.6}, "range_of_the_methods_in_decades": 1.3}}}, "agreement_of_the_methods": "Each of the defect's volumes and slopes has 3 methods. Of the 6 that aren't close to zero, they agree on every sign, and their range is a median 8% of the largest size.", "series_in_r²SCAN": {"hydrostatic_pressure": {"volume_change_%": [-1.5, 0.0, 1.5], "pressure_GPa": [3.14, 0.0, -2.97], "lowest_form": {"mean_distance_from_C_to_its_1_nearest_O_Å": [1.454, 1.46, 1.465]}, "saddle": {"mean_distance_from_C_to_its_2_nearest_Al_Å": [1.925, 1.933, 1.943]}, "barrier_eV": [1.242, 1.32, 1.39]}, "biaxial_strain_on_(0 0 1)": {"strain_%": [-2.0, -1.0, 0.0, 1.0, 2.0], "stress_GPa": [-8.51, -4.3, 0.0, 4.27, 8.45], "volume_change_per_unit_strain": 1.5, "lowest_form": {"mean_distance_from_C_to_its_1_nearest_O_Å": [1.442, 1.45, 1.46, 1.495, 1.505]}, "saddle": {"mean_distance_from_C_to_its_2_nearest_Al_Å": [1.895, 1.91, 1.933, 1.961, 1.981]}, "barrier_eV": [1.025, 1.181, 1.32, 1.442, 1.561]}, "uniaxial_stress_along_[1 0 0]": {"strain_%": [-1.0, 0.0, 1.0], "stress_GPa": [-2.09, 0.0, 2.14], "volume_change_per_unit_strain": 0.45, "lowest_form": {"mean_distance_from_C_to_its_1_nearest_O_Å": [1.458, 1.46, 1.461]}, "saddle": {"mean_distance_from_C_to_its_2_nearest_Al_Å": [1.926, 1.933, 1.939]}, "barrier_eV": [1.199, 1.32, 1.436]}}, "run_times": ["r²SCAN relaxation and search for lower states of the perfect supercell, in the DFT code (190 atoms): 121 s on 8 vCPUs (AMD EPYC).", "r²SCAN relaxation and search for lower states, in the DFT code (191 atoms): 145 s on 8 vCPUs (AMD EPYC 9755).", "r²SCAN relaxations and searches for lower states under strain of the perfect supercell, in the DFT code, 3 runs (190 atoms): 175 to 450 s each on 8 vCPUs (AMD EPYC).", "r²SCAN relaxations and searches for lower states under strain, in the DFT code (191 atoms): 1,277 s on 8 vCPUs (AMD EPYC 9755).", "r²SCAN saddle search and search for lower states, in the DFT code (191 atoms): 909 s on 8 vCPUs (AMD EPYC 9755).", "r²SCAN saddle searches and searches for lower states under strain, in the DFT code (191 atoms): 5,832 s on 8 vCPUs (Intel Xeon).", "HSE06 relaxation and search for lower states of the perfect supercell, in the DFT code (190 atoms): 25 s on one H200.", "HSE06 relaxation and search for lower states, in the DFT code (191 atoms): 27 s on one H100.", "HSE06 saddle search and search for lower states, in the DFT code (191 atoms): 28 s on one H100.", "PBEsol relaxation and search for lower states of the perfect supercell, in the DFT code (190 atoms): 55 s on 8 vCPUs (AMD EPYC).", "PBEsol relaxation and search for lower states, in the DFT code (191 atoms): 108 s on 8 vCPUs (AMD EPYC 9755).", "PBEsol saddle search and search for lower states, in the DFT code (191 atoms): 112 s on 8 vCPUs (AMD EPYC 9755)."]}